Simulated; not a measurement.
{"formula": "RuAsS", "space_group": "P2_1/c", "property": "Seebeck coefficient against doping and temperature", "of": {"carriers": "electrons"}, "method": {"name": "Boltzmann equation at a constant relaxation time, on r²SCAN's bands with spin–orbit coupling", "program": "The DFT code and BoltzTraP2 26.3.1", "known_error": "In our only tests with gaps over 1 eV in r²SCAN, on three oxides and TiCoSb, whose gaps reach 2.2 eV, it fell short of all 14 measured coefficients, typically by a third."}, "notes": ["BoltzTraP2 interpolated the bands from 484 k-points that symmetry leaves distinct, and misses further points near the edges by about 1 meV.", "Each mass is that of one parabolic band with as many electrons and the same conductivity or Seebeck coefficient. Those are of the electrons alone, and count the undoped crystal's own among them.", "The values without an axis are for grains of all orientations side by side. In so low a symmetry the axes are the conductivity's principal ones, which are found anew at each doping and temperature.", "While one sign of carrier conducts, the coefficient depends on how the relaxation time changes with energy, and not on its length. The second set of values has scattering in proportion to the density of states, which in doped crystals missed measurements by more, nearly always falling short, and sometimes had the wrong sign.", "Doping only moves the Fermi level in the static crystal's bands, which is crude at 10²¹ per cm³. Phonon drag and polarons are left out, and whether the crystal can be so doped or so heated isn't calculated."], "caution": "Some of these results are doubtful; see the notes after them.", "structure": {"cell": {"a": 5.924, "b": 5.91, "c": 5.97, "beta": 111.15}, "sites": [["Ru", "4e", 0.216, 0.0052, 0.2036], ["As", "4e", 0.35, 0.6259, 0.1283], ["S", "4e", 0.1573, 0.126, 0.815]], "relaxed_in": "r²SCAN", "starting_structure": "a calculated one from the Materials Project"}, "values": {"net_doping_per_cm3": [1e+18, 1e+19, 1e+20, 1e+21], "seebeck_coefficient_microvolt_per_K": {"300 K": [-569, -372, -187, -83], "600 K": [-693, -496, -304, -152], "900 K": [-187, -544, -376, -199]}, "seebeck_coefficient_with_scattering_by_density_of_states_microvolt_per_K": {"300 K": [-508, -311, -127, -17], "600 K": [-602, -404, -211, -57], "900 K": [-380, -462, -277, -107]}, "seebeck_coefficient_by_axis_microvolt_per_K": {"best conducting": {"300 K": [-557, -360, -173, -78], "600 K": [-672, -476, -286, -154], "900 K": [-366, -552, -374, -207]}, "second": {"300 K": [-593, -397, -213, -83], "600 K": [-723, -526, -330, -144], "900 K": [187, -553, -376, -184]}, "third": {"300 K": [-590, -393, -211, -97], "600 K": [-715, -520, -326, -156], "900 K": [-277, -509, -383, -197]}}, "conductivity_over_relaxation_time_1e18_per_ohm_m_s": {"300 K": [0.019, 0.19, 1.8, 14], "600 K": [0.016, 0.16, 1.5, 13], "900 K": [0.036, 0.13, 1.3, 11]}, "conductivity_over_relaxation_time_by_axis_1e18_per_ohm_m_s": {"best conducting": {"300 K": [0.038, 0.38, 3.5, 23], "600 K": [0.027, 0.27, 2.6, 21], "900 K": [0.049, 0.21, 2.0, 18]}, "second": {"300 K": [0.012, 0.12, 1.2, 12], "600 K": [0.012, 0.12, 1.2, 11], "900 K": [0.031, 0.11, 1.1, 9.2]}, "third": {"300 K": [0.0078, 0.078, 0.78, 8.5], "600 K": [0.0078, 0.078, 0.78, 7.5], "900 K": [0.028, 0.073, 0.68, 6.4]}}, "undoped_seebeck_coefficient_microvolt_per_K": {"600 K": 109, "900 K": 70}, "undoped_seebeck_coefficient_with_scattering_by_density_of_states_microvolt_per_K": {"600 K": -380, "900 K": -221}, "undoped_seebeck_coefficient_by_axis_microvolt_per_K": {"best conducting": {"600 K": -183, "900 K": -142}, "second": {"600 K": 587, "900 K": 418}, "third": {"600 K": 13, "900 K": -51}}, "undoped_conductivity_over_relaxation_time_1e18_per_ohm_m_s": {"600 K": 0.00071, "900 K": 0.034}, "undoped_conductivity_over_relaxation_time_by_axis_1e18_per_ohm_m_s": {"best conducting": {"600 K": 0.00093, "900 K": 0.043}, "second": {"600 K": 0.00067, "900 K": 0.035}, "third": {"600 K": 0.00054, "900 K": 0.026}}, "undoped_carriers_of_each_sign_per_cm3": {"600 K": 2.1e+16, "900 K": 1.3e+18}, "fermi_level_above_the_conduction_band_bottom_eV": {"300 K": [-0.11, -0.05, 0.02, 0.15], "600 K": [-0.28, -0.16, -0.04, 0.12], "900 K": [-0.44, -0.31, -0.13, 0.07]}, "conductivity_mass_in_electron_masses": {"300 K": [1.5, 1.5, 1.5, 2.0], "600 K": [1.8, 1.8, 1.8, 2.2], "900 K": [2.2, 2.2, 2.2, 2.5]}, "seebeck_mass_in_electron_masses": {"300 K": [1.8, 1.8, 1.9, 2.9], "600 K": [2.4, 2.4, 2.5, 3.1], "900 K": [2.8, 2.8, 2.9, 3.2]}, "highest_power_factor_over_relaxation_time_1e10_W_per_m_K2_s": {"300 K": 9.8, "600 K": 30, "900 K": 45}, "doping_at_that_power_factor_per_cm3": {"300 K": 1e+21, "600 K": 1e+21, "900 K": 1e+21}, "seebeck_coefficient_at_that_power_factor_microvolt_per_K": {"300 K": -83, "600 K": -152, "900 K": -199}, "with_a_coefficient_of_at_least_100_microvolt_per_K": {"highest_power_factor_over_relaxation_time_1e10_W_per_m_K2_s": {"300 K": 8.2}, "doping_at_that_power_factor_per_cm3": {"300 K": 5e+20}, "seebeck_coefficient_at_that_power_factor_microvolt_per_K": {"300 K": -100}}, "gap_of_these_bands_eV": 1.01}, "ground_state": {"method": "r²SCAN", "program": "dft", "energy_above_hull_meV_per_atom": 0, "magnetic_order": "none"}, "notes_on_the_results": {"notes": ["The undoped crystal's own electrons and holes change the coefficient by 10 μV/K or more up to 10¹⁹ per cm³ at 900 K, and the second set's often at heavier doping and lower temperature too. Those values hang on the gap, and on giving electrons and holes the same relaxation time. r²SCAN usually makes a gap too narrow. HSE06 gives these bands a gap of 1.51 eV.", "The bands have a gap of 1.01 eV, against a gap of 1.02 eV without spin–orbit coupling.", "Within 0.3 eV of their bottom, the conduction bands have minima at Γ (one valley) and at Γ (one valley, 0.12 eV higher).", "The undoped values hang on the gap, and the coefficient above all on the assumption that electrons and holes have the same relaxation time. At 600 and 900 K the two sets disagree even in its sign, so the bands alone don't settle it. At 600 K they hold only for a perfect crystal, since a real one's defects can outnumber so few carriers. At 300 K the gap is too wide for the sums to give them.", "The highest power factor is sought among the dopings of 10¹⁷ to 10²¹ per cm³ that give the coefficient the carriers' own sign, and leave the Fermi level within 0.5 eV of the gap. At 300, 600 and 900 K it is still rising at one of those limits. At 300 K its coefficient is under 100 μV/K in size, so the carriers' own conduction of heat would leave a poor thermoelectric.", "The remaining notes are on the crystal's structure and ground state.", "At its size, the gap in r²SCAN is typically 20 to 40% too narrow, by our tests, and can be under half the real one."]}, "run_times": {"this_property": ["r²SCAN+SOC single point with band energies, 4 runs (12 atoms, 48 k-points): from 24 s (bands at 65 k-points) to 45 s (bands at 150 k-points) on 16 vCPUs, summing to 2.2 min.", "BoltzTraP2, band interpolation and Boltzmann transport (12 atoms, 12 bands, 484 irreducible k-points): 8 s on 4 vCPUs (AMD EPYC).", "BoltzTraP2, band interpolation and search for valleys (12 atoms, 12 bands, 484 irreducible k-points): 4 s on 4 vCPUs (AMD EPYC).", "Together these used 37 vCPU-minutes."]}}